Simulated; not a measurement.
{"formula": "C34H20CaO8", "space_group": "P-1", "property": "Bader charges", "method": {"name": "r²SCAN+rVV10, with Bader's analysis of the density", "program": "our DFT code", "known_error": "In our tests on over 100 crystals, our DFT code's and VASP's mean charges of an element differed by 0.01 e in the median, and by about 0.3 e at most, in perchlorates, where our DFT code's match a calculation with all the electrons."}, "notes": ["Sites are numbered by element in the order of the structure's list, and are given only where an element's atoms differ by 0.05 e or more.", "A Bader charge is not an oxidation state: in a salt it's usually smaller, and in an alloy it also counts how the atoms share the space.", "Our own script averages the atoms' charges, and gives any maximum of the density on a bond between two like atoms of a non-metal or metalloid to those atoms.", "The remaining notes are on the crystal's structure and ground state.", "The gap in r²SCAN+rVV10 is typically 20 to 30% too narrow, by our tests."], "values": {"mean_charges_e": {"Ca": 1.68, "H": 0.12, "C": 0.18, "O": -1.28}, "charges_of_unlike_sites_e": {"H1": 0.05, "H2": 0.09, "H3": 0.08, "H4": 0.04, "H5": 0.05, "H6": 0.07, "H7": 0.08, "H8": 0.66, "H9": 0.06, "H10": 0.04, "C1": -0.03, "C2": -0.04, "C3": -0.02, "C4": -0.02, "C5": -0.01, "C6": -0.01, "C7": -0.01, "C8": -0.02, "C9": -0.02, "C10": -0.02, "C11": 1.67, "C12": -0.02, "C13": -0.02, "C14": -0.04, "C15": -0.02, "C16": 1.72, "C17": -0.03, "O1": -1.28, "O2": -1.29, "O3": -1.31, "O4": -1.23}, "mean_basin_volumes_Å3": {"Ca": 11.9, "H": 6.1, "C": 10.2, "O": 17.4}}, "structure": {"cell": {"a": 4.983, "b": 10.962, "c": 15.073, "alpha": 83.25, "beta": 84.5, "gamma": 83.46}, "sites": [["Ca", "1a", 0, 0, 0], ["H", "2i", 0.0302, 0.2736, 0.5174], ["H", "2i", 0.0325, 0.1142, 0.2531], ["H", "2i", 0.0272, 0.3116, 0.8834], ["H", "2i", 0.1261, 0.5634, 0.2536], ["H", "2i", 0.1582, 0.2228, 0.3757], ["H", "2i", 0.3084, 0.8634, 0.2718], ["H", "2i", 0.355, 0.3846, 0.2131], ["H", "2i", 0.3856, 0.1885, 0.055], ["H", "2i", 0.4744, 0.4925, 0.3367], ["H", "2i", 0.4749, 0.7458, 0.4112], ["C", "2i", 0.021, 0.7425, 0.6586], ["C", "2i", 0.022, 0.3735, 0.5084], ["C", "2i", 0.0509, 0.3698, 0.742], ["C", "2i", 0.089, 0.8034, 0.7274], ["C", "2i", 0.0824, 0.5623, 0.5686], ["C", "2i", 0.1023, 0.4319, 0.5771], ["C", "2i", 0.1369, 0.3008, 0.8188], ["C", "2i", 0.1704, 0.6322, 0.6366], ["C", "2i", 0.1907, 0.3546, 0.6585], ["C", "2i", 0.3109, 0.756, 0.7752], ["C", "2i", 0.3681, 0.8158, 0.8531], ["C", "2i", 0.3703, 0.2176, 0.8142], ["C", "2i", 0.4013, 0.5896, 0.682], ["C", "2i", 0.4162, 0.2664, 0.6535], ["C", "2i", 0.4697, 0.6499, 0.7508], ["C", "2i", 0.4746, 0.1514, 0.8982], ["C", "2i", 0.491, 0.7995, 0.2691], ["O", "2i", 0.2145, 0.9015, 0.8815], ["O", "2i", 0.2844, 0.8938, 0.103], ["O", "2i", 0.3066, 0.1472, 0.9684], ["O", "2i", 0.4095, 0.2306, 0.1104]], "relaxed_in": "r²SCAN+rVV10", "starting_structure": "a measured one from the Crystallography Open Database"}, "ground_state": {"method": "r²SCAN+rVV10", "program": "our DFT code", "energy_above_hull_meV_per_atom": 184, "magnetic_order": "none"}, "notes_on_the_results": {"notes": ["The basins leave out 23% of the cell, where the density is under 0.001 electrons per bohr³."]}, "run_times": {"this_property": ["Our DFT code, r²SCAN+rVV10 single point with Bader charges (63 atoms, 56 k-points): 67 s on 16 vCPUs (AMD EPYC)."]}}